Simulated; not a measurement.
{"formula": "MnTiTaO6", "space_group": "P4_2nm", "property": "dielectric response", "method": {"name": "r²SCAN+U (U = 1.7 eV on Mn and 1.4 eV on Ti) finite displacements for the vibrations and the Born charges, by forces and Berry phases, and HSE06 perturbation theory for the electronic permittivity, at 0 K, in its magnetic order and averaged over that order's domains", "program": "dft", "known_error": "In our tests of this method on magnetic insulators in which HSE06 gave a value, most of them with a U, the electronic permittivity was typically 5% from the measured one (12 crystals, whose mean errors reached 10%), and the static one typically 7% (15, many measured at room temperature, whose mean errors reached 21%)."}, "notes": ["Perturbation theory here doesn't take r²SCAN with spin, so the electronic permittivity is HSE06's, on the same structure.", "The indices and the reflectance, at normal incidence, hold well below the gap and above the vibrations, and the polarisability is by Clausius and Mossotti's relation. A single permittivity is a mean over directions, and the single index and the reflectance follow from the mean electronic permittivity. The principal indices are listed lowest first, and the birefringence is their spread.", "Tensors have x along a and y in the plane of a and b, and a Born tensor is that of the atom at its site's listed position, with a row for each direction of the field. An element's sites are numbered in the structure's order.", "The listed frequencies are harmonic, at Γ and transverse, with each degenerate set given once, and a negative one is imaginary. Stability away from Γ wasn't calculated.", "The values leave out spin–orbit coupling.", "The remaining notes are on the crystal's structure and ground state.", "In our tests on oxides, the gap in r²SCAN with a U missed measured ones by 0.5 eV on average, and was about as often too wide as too narrow.", "r²SCAN+U can choose the wrong magnetic order, or give one to a crystal that really has none."], "caution": "Some of these results are doubtful; see the notes after them.", "structure": {"cell": {"a": 4.7, "c": 8.914}, "sites": [["Mn", "2a", 0, 0, 0], ["Ti", "2a", 0, 0, 0.3334], ["Ta", "2a", 0, 0, 0.6651], ["O", "4c", 0.1872, 0.1872, 0.4961], ["O", "4c", 0.1947, 0.1947, 0.1652], ["O", "4c", 0.1962, 0.1962, 0.8322]], "relaxed_in": "r²SCAN+U (U = 1.7 eV on Mn and 1.4 eV on Ti)", "starting_structure": "a calculated one from the Alexandria database"}, "values": {"static_permittivity": null, "electronic_permittivity": 5.48, "ionic_permittivity": null, "refractive_index": 2.34, "principal_refractive_indices": [2.24, 2.24, 2.527], "birefringence": 0.287, "reflectance_below_the_gap": 0.161, "electronic_polarisability_Å3_per_formula_unit": 14.1, "static_permittivity_tensor": null, "electronic_permittivity_tensor": [[5.02, 0, 0], [0, 5.02, 0], [0, 0, 6.39]], "born_charges_e": [{"site": "Mn", "mean": 3.55, "tensor": [[3.17, -0.26, 0], [-0.26, 3.17, 0], [0, 0, 4.33]]}, {"site": "Ti", "mean": 6.05, "tensor": [[5.42, -0.93, 0], [-0.93, 5.42, 0], [0, 0, 7.3]]}, {"site": "Ta", "mean": 7.28, "tensor": [[6.56, -1.35, 0], [-1.35, 6.56, 0], [0, 0, 8.73]]}, {"site": "O1", "mean": -2.76, "tensor": [[-2.14, -0.87, 0.02], [-0.87, -2.14, 0.02], [0.05, 0.05, -4.02]]}, {"site": "O2", "mean": -2.89, "tensor": [[-2.84, -1.63, 0.15], [-1.63, -2.84, 0.15], [0.28, 0.28, -2.99]]}, {"site": "O3", "mean": -2.79, "tensor": [[-2.59, -1.37, -0.34], [-1.37, -2.59, -0.34], [-0.42, -0.42, -3.18]]}], "infrared_active_frequencies_cm-1": [-71, 36, 160, 199, 252, 265, 277, 309, 323, 329, 346, 390, 413, 450, 506, 507, 533, 547, 606, 618, 704, 790], "permittivity_that_each_adds": null, "other_optical_frequencies_cm-1": [129, 139, 175, 246, 285, 339, 360, 369, 413, 446, 546, 607, 707, 717, 816], "highest_polar_longitudinal_frequency_cm-1": 791}, "ground_state": {"method": "r²SCAN+U", "program": "dft", "energy_above_hull_meV_per_atom": 15, "magnetic_order": "antiferromagnetic"}, "notes_on_the_results": {"notes": ["The static permittivity is too unsure to count as a result. A vibration at Γ is imaginary, at 71i cm⁻¹, so in r²SCAN+U the crystal would distort, unless zero-point motion or heat holds it. The ions' response holds only at a minimum. Moving the atoms along the vibration at 71i cm⁻¹ would lower the space group to Cm or Pc, or further, depending on how its components are combined. From the electrons and the real vibrations alone, the static permittivity would be 30.4 in the plane of a and b and 41.8 along c, with a mean of 34.2. That leaves out a polar vibration that came out imaginary or at zero, so a real crystal's value may be far higher for a field along that vibration's dipole.", "The lowest optical vibration's kinetic energy is 83% O and 11% Ti, and the highest one's 97% O.", "By site, the lowest vibration's kinetic energy is 46% O3, 36% O2 and 11% Ti.", "Where the gap without exact exchange is narrow or closed, as it is here, HSE06's electronic permittivity can be far off.", "For comparison, the crystal was relaxed again and calculated wholly in PBEsol, with a U of 3.9 eV on Mn. Its volume there is 0.5% smaller. Its gap on the k-mesh is then 1.22 eV. That gives a mean electronic permittivity of 7.02 and a static one of 37.9, with the lowest vibration at 25 cm⁻¹. That relaxation, and any run in PBEsol with phonons or Berry phases, count in this record's times, but not in its values."]}, "run_times": {"this_property": ["r²SCAN+U finite-difference Γ-point phonons with their ground state (36 atoms, 60 k-points, spin-polarised): 61 min on 16 vCPUs (Intel Xeon).", "r²SCAN+U single point with Berry-phase polarisation, 55 runs (36 atoms, 160 k-points, spin-polarised): 45 s to 5.9 min each on 16 vCPUs, summing to 2.4 h.", "HSE06 single point (36 atoms, 24 k-points, spin-polarised): 9.7 min on 16 vCPUs (AMD EPYC).", "HSE06 DFPT permittivity and Born charges with their ground state (36 atoms, 24 k-points, further k-points of its own for the field's response, spin-polarised): 9.7 min on 32 vCPUs (AMD EPYC).", "PBEsol+U single point, 2 runs (36 atoms, 24 k-points, spin-polarised): 22 to 29 s each on 4 vCPUs (AMD EPYC).", "PBEsol+U single point (36 atoms, 108 k-points, spin-polarised): 53 s on 16 vCPUs (AMD EPYC).", "PBEsol+U search for the lowest filling of the orbitals (36 atoms, 12 k-points, spin-polarised, light settings): 23 s on 4 vCPUs (AMD EPYC).", "PBEsol+U relaxation (36 atoms, 24 k-points, spin-polarised, 8 steps): 25 s on 16 vCPUs (AMD EPYC).", "PBEsol+U single point with band energies, 2 runs (36 atoms, 108 k-points, spin-polarised): 80 s (bands at 30 k-points) and 90 s (bands at 68 k-points) on 16 vCPUs (AMD EPYC).", "PBEsol+U DFPT Γ-point phonons, permittivity and Born charges with their ground state (36 atoms, 60 k-points, further k-points of its own for the field's response, spin-polarised): 13 min on 16 vCPUs (AMD EPYC).", "Together these used 67 vCPU-hours."]}}